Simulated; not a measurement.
{"formula": "Ba3CaSn2", "space_group": "Ibam", "property": "phonon spectrum", "method": {"name": "harmonic phonons by finite displacements in r²SCAN", "program": "The DFT code for the forces and phonopy 4.13 for the interpolation, with our own scripts for the force constants and sums", "known_error": "In our tests of r²SCAN on insulators without moments, the highest optical frequency at Γ, without any longitudinal shift, was typically 1.3% from the measured one (91 crystals) and the entropy at 298 K 1.2% (62), with nine in ten within about 6 and 4%, but one soft polar mode was 30% too low."}, "notes": ["The force constants are from frozen waves at 5 distinct wavevectors, on a superlattice that is at least 15 Å across.", "The LO–TO splitting is from Born charges and ε∞ found by perturbation theory with r²SCAN.", "The sums over the modes are given whether or not the crystal survives to each temperature, and leave out anharmonicity and thermal expansion.", "An instability between the calculated wavevectors could be missed, as could a weak one to a uniform strain.", "The Debye temperature is that of a Debye spectrum with the same mean frequency, and can lie far from the usual one, which rests on the sound waves.", "The dispersion's lines are in the reciprocal axes of the conventional cell, and run from Γ up to the wave that doubles the primitive cell. A point with * is interpolated, which is least sure for the lowest branches, and can make a real mode imaginary. At ζ = 0 the longitudinal modes have their shift for that direction.", "Wavevectors q are in the reciprocal axes of the conventional cell. After ≡ comes the shortest equivalent one.", "The values leave out spin–orbit coupling."], "caution": "The crystal's structure or ground state is in some doubt; see the notes after the results.", "structure": {"cell": {"a": 7.947, "b": 17.17, "c": 7.553}, "sites": [["Ba", "4a", 0, 0, 0.25], ["Ba", "8j", 0.2141, 0.3167, 0], ["Ca", "4b", 0.5, 0, 0.25], ["Sn", "8j", 0.2264, 0.6164, 0]], "relaxed_in": "r²SCAN", "starting_structure": "a calculated one from the Alexandria database"}, "values": {"has_imaginary_modes": false, "highest_frequency_cm-1": 193, "optical_frequencies_at_gamma_cm-1": [39, 41, 42, 43, 46, 48, 54, 57, 58, 58, 61, 70, 72, 74, 78, 79, 81, 84, 89, 97, 100, 102, 103, 109, 110, 112, 115, 132, 141, 152, 157, 164, 190], "frequencies_at_zone_boundary_cm-1": {"q = (1/2, 1/2, 0)": [21, 27, 33, 34, 41, 42, 44, 46, 48, 56, 61, 62, 64, 69, 71, 73, 75, 80, 81, 82, 83, 87, 93, 95, 97, 109, 111, 111, 118, 120, 131, 141, 145, 157, 168, 193], "q = (0, 0, 1) ≡ (0, 1, 0)": [26, 28, 29, 32, 34, 35, 54, 57, 59, 59, 60, 62, 62, 66, 70, 70, 71, 75, 79, 79, 81, 82, 88, 91, 91, 97, 112, 113, 118, 127, 133, 140, 151, 164, 171, 193], "q = (0, 1/2, 1/2)": [34, 34, 36, 36, 44, 44, 49, 49, 53, 53, 63, 63, 64, 64, 70, 70, 74, 74, 83, 83, 86, 86, 94, 94, 104, 104, 110, 110, 111, 111, 148, 148, 162, 162, 166, 166], "q = (1/2, 0, 1/2)": [34, 34, 39, 39, 45, 45, 49, 49, 51, 51, 57, 57, 60, 60, 69, 69, 79, 79, 87, 87, 91, 91, 98, 98, 103, 103, 111, 111, 113, 113, 147, 147, 161, 161, 165, 165]}, "dispersion_cm-1": {"(ζ, 0, 0)": {"ζ = 0": [0, 0, 0, 41, 42, 43, 44, 46, 48, 54, 57, 58, 61, 66, 70, 72, 74, 78, 79, 81, 84, 89, 97, 100, 102, 106, 109, 110, 115, 120, 132, 141, 152, 157, 170, 190], "ζ = 1/2*": [21, 29, 31, 36, 40, 41, 46, 47, 49, 57, 59, 62, 62, 69, 71, 72, 79, 80, 81, 81, 87, 89, 91, 95, 97, 105, 111, 115, 118, 119, 131, 141, 145, 158, 168, 193], "ζ = 1": [26, 28, 29, 32, 34, 35, 54, 57, 59, 59, 60, 62, 62, 66, 70, 70, 71, 75, 79, 79, 81, 82, 88, 91, 91, 97, 112, 113, 118, 127, 133, 140, 151, 164, 171, 193]}, "(0, ζ, 0)": {"ζ = 0": [0, 0, 0, 39, 41, 42, 43, 46, 48, 55, 57, 58, 58, 61, 70, 72, 74, 78, 79, 81, 84, 89, 97, 102, 103, 103, 109, 112, 115, 125, 132, 141, 152, 161, 164, 190], "ζ = 1/2*": [16, 17, 29, 34, 38, 38, 41, 53, 55, 55, 60, 60, 61, 63, 70, 71, 71, 78, 79, 81, 83, 90, 90, 96, 97, 97, 112, 112, 117, 126, 132, 141, 152, 162, 168, 191], "ζ = 1": [26, 28, 29, 32, 34, 35, 54, 57, 59, 59, 60, 62, 62, 66, 70, 70, 71, 75, 79, 79, 81, 82, 88, 91, 91, 97, 112, 113, 118, 127, 133, 140, 151, 164, 171, 193]}, "(0, 0, ζ)": {"ζ = 0": [0, 0, 0, 39, 41, 43, 46, 48, 54, 56, 57, 58, 58, 61, 70, 72, 74, 79, 81, 84, 84, 89, 97, 100, 102, 103, 109, 110, 112, 115, 141, 143, 152, 157, 164, 190], "ζ = 1/2*": [34, 36, 37, 39, 40, 46, 51, 51, 51, 54, 56, 63, 66, 67, 71, 71, 71, 79, 82, 84, 86, 86, 94, 97, 101, 104, 108, 109, 111, 115, 147, 148, 162, 163, 163, 167], "ζ = 1": [26, 28, 29, 32, 34, 35, 54, 57, 59, 59, 60, 62, 62, 66, 70, 70, 71, 75, 79, 79, 81, 82, 88, 91, 91, 97, 112, 113, 118, 127, 133, 140, 151, 164, 171, 193]}}, "density_of_states": {"bin_width_cm-1": 10, "percent_of_modes": [0, 1, 3, 8, 9, 11, 11, 7, 11, 8, 5, 9, 1, 1, 6, 3, 5, 1, 1, 1]}, "mean_frequency_cm-1": 86, "mean_frequency_by_element_cm-1": {"Ba": 66, "Ca": 147, "Sn": 84}, "debye_temperature_of_the_mean_frequency_K": 164, "widest_gap_cm-1": 0, "zero_point_energy_meV_per_atom": 15.9, "vibrational_free_energy_meV_per_atom": {"50 K": 14, "100 K": 4, "200 K": -30, "298 K": -77, "600 K": -264, "1000 K": -572}, "vibrational_entropy_J_per_K_mol_atoms": {"50 K": 11.4, "100 K": 24.5, "200 K": 40.5, "298 K": 50.2, "600 K": 67.5, "1000 K": 80.2}, "isochoric_heat_capacity_J_per_K_mol_atoms": {"50 K": 15.6, "100 K": 21.6, "200 K": 24.0, "298 K": 24.5, "600 K": 24.8, "1000 K": 24.9}, "isochoric_specific_heat_at_298_K_J_per_g_K": 0.213, "mean_on_site_force_constant_N_per_m": {"Ba": 42, "Ca": 54, "Sn": 55}, "rms_displacement_along_one_axis_at_298_K_Å": {"Ba": 0.15, "Ca": 0.125, "Sn": 0.129}, "rms_displacement_along_one_axis_at_0_K_Å": {"Ba": 0.047, "Ca": 0.057, "Sn": 0.045}, "rms_displacement_by_axis_at_298_K_Å": {"Ba": {"a": 0.161, "b": 0.135, "c": 0.152}, "Ca": {"a": 0.128, "b": 0.127, "c": 0.118}, "Sn": {"a": 0.136, "b": 0.12, "c": 0.13}}}, "ground_state": {"method": "r²SCAN", "program": "dft", "energy_above_hull_meV_per_atom": 58, "magnetic_order": "none"}, "notes_on_the_results": {"notes": ["The optical frequencies at Γ are without the shift of the longitudinal modes, which takes none above the highest.", "The zone's boundary is listed only where a wave doubles the cell. The softest mode there has 79% of its kinetic energy on Ba and 21% on Sn. Ba moves furthest.", "The spectrum has no gap wider than 6 cm⁻¹.", "The remaining notes are on the crystal's structure and ground state.", "In r²SCAN, a gap as narrow as this crystal's is often half the real one, or less."]}, "run_times": {"this_property": ["r²SCAN single point (12 atoms, 128 k-points): 48 s on 4 vCPUs (Intel Xeon).", "r²SCAN single point, 48 runs: from 18 s (12 atoms, 128 k-points) to 2.2 min (24 atoms, 64 k-points) on 16 vCPUs, summing to 46 min.", "r²SCAN DFPT permittivity and Born charges with their ground state (12 atoms, 75 k-points, 600-point k-mesh for the density and further k-points of its own for the field's response): 2.8 min on 16 vCPUs (Intel Xeon).", "phonopy, phonon spectrum and thermal properties from given force constants (12 atoms): 7 s on 4 vCPUs (Intel Xeon).", "phonopy, phonon density of states from given force constants (12 atoms): 5 s on 4 vCPUs (Intel Xeon).", "phonopy, phonon dispersion from given force constants (12 atoms): 1 s on 4 vCPUs (Intel Xeon).", "Together these used 13 vCPU-hours."]}}